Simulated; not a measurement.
{"series": "Exchange of OMe in Sn(OMe)4 with a co-reactant, in the gas", "what_changes": "the co-reactant", "about": "These values are gathered from the members' own records, and the series may have further members that aren't given here. A pair of members is compared in the methods that have both. The methods disagree on it if two put it in opposite orders, each by more than any stated margin, and it's otherwise too close to tell if one is within that margin. Signs are counted likewise. A percentage is null where the mean size is within the margin. Agreement between methods doesn't show that they're right.", "quantities": [{"quantity": "the reaction's enthalpy at 298 K, in kJ/mol", "methods_and_checks": ["Single points, in Gaussian bases, on PBE0-D3(BJ) structures, with shared vibrational and spin–orbit terms. CCSD(T) is in a triple-zeta basis, with MP2's correction to quadruple zeta. A member may never have been made. The check that follows covers only the members that are marked as within it. On 30 measured exchange enthalpies (nearly all the mean, per ligand, of replacing all of a centre's halides, methyls or hydrides with HF or water), ωB97M-V is off by a mean of 5 kJ/mol (11%), and passes the marks that were set beforehand."], "members": [{"member": "HF, which leaves F on the centre and gives H–OMe", "ωB97M-V": -33.8, "PBE0-D3(BJ)": -32.6, "r²SCAN-D4": -36.5, "ωB97M(2)": -31.3, "CCSD(T)": -25.8}, {"member": "NH3, which leaves NH2 on the centre and gives H–OMe", "ωB97M-V": 13.7, "PBE0-D3(BJ)": 12.1, "r²SCAN-D4": 18.5, "ωB97M(2)": 16.3, "CCSD(T)": 15.0}, {"member": "H2O, which leaves OH on the centre and gives H–OMe", "ωB97M-V": -2.1, "PBE0-D3(BJ)": -2.3, "r²SCAN-D4": -2.0, "ωB97M(2)": -1.1, "CCSD(T)": 0.6}, {"member": "H2S, which leaves SH on the centre and gives H–OMe", "ωB97M-V": -39.9, "PBE0-D3(BJ)": -47.9, "r²SCAN-D4": -40.1, "ωB97M(2)": -38.0, "CCSD(T)": -37.3}], "agreement": {"margin": 4.0, "all methods": {"on_each_member's_sign": {"agree": 3, "disagree": 0, "too_close_to_tell": 1}, "on_each_pair's_order": {"agree": 5, "disagree": 0, "too_close_to_tell": 1}}, "PBE0-D3(BJ) against ωB97M-V": {"on_each_member's_sign": {"agree": 3, "disagree": 0, "too_close_to_tell": 1}, "on_each_pair's_order": {"agree": 6, "disagree": 0}, "mean_difference": -2.15, "mean_absolute_difference_as_percent_of_the_mean_size": 12.3, "mean_absolute_difference_in_changes_between_members_as_percent_of_their_mean_size": 15.1}, "r²SCAN-D4 against ωB97M-V": {"on_each_member's_sign": {"agree": 3, "disagree": 0, "too_close_to_tell": 1}, "on_each_pair's_order": {"agree": 5, "disagree": 0, "too_close_to_tell": 1}, "mean_difference": 0.5, "mean_absolute_difference_as_percent_of_the_mean_size": 8.7, "mean_absolute_difference_in_changes_between_members_as_percent_of_their_mean_size": 11.8}, "ωB97M(2) against ωB97M-V": {"on_each_member's_sign": {"agree": 3, "disagree": 0, "too_close_to_tell": 1}, "on_each_pair's_order": {"agree": 6, "disagree": 0}, "mean_difference": 2.0, "mean_absolute_difference_as_percent_of_the_mean_size": 8.9, "mean_absolute_difference_in_changes_between_members_as_percent_of_their_mean_size": 2.8}, "CCSD(T) against ωB97M-V": {"on_each_member's_sign": {"agree": 3, "disagree": 0, "too_close_to_tell": 1}, "on_each_pair's_order": {"agree": 6, "disagree": 0}, "mean_difference": 3.65, "mean_absolute_difference_as_percent_of_the_mean_size": 16.3, "mean_absolute_difference_in_changes_between_members_as_percent_of_their_mean_size": 10.5}}}, {"quantity": "the saddle point's enthalpy over the separate reactants at 298 K, in kJ/mol", "methods_and_checks": ["Single points, in Gaussian bases, on PBE0-D3(BJ) structures, with shared vibrational and spin–orbit terms. CCSD(T) is in a triple-zeta basis, with MP2's correction to quadruple zeta. A member may never have been made. The check that follows covers only the members that are marked as within it. A check on 9 measured activation energies (of β-hydride elimination from alkyls of B, Al and Ga, and of the decay of SiH4, Si2H6 and GeH4) missed its marks, as only 5 gave a saddle in PBE0. With ωB97M-V added for such saddles, 9 of the same cases give one, and ωB97M-V is off by a mean of 10 kJ/mol (6.3%), and most on Si2H6, whose saddle lies under its products. Its changes between like molecules are 83% off, and too few are clear for a verdict. Any complex of the two reactants isn't calculated here. Where a Lewis acid meets a base such as NH3 or H2O, the barrier from their complex can be higher by 100 kJ/mol or more."], "members": [{"member": "HF, which leaves F on the centre and gives H–OMe", "note": "The saddle lies below the separate reactants, which first bind to each other. In enthalpy the saddle lies below the separate products, so parting those takes more than this barrier.", "ωB97M-V": -38.5, "PBE0-D3(BJ)": -39.3, "r²SCAN-D4": -52.1, "ωB97M(2)": -34.1, "CCSD(T)": -30.5}, {"member": "NH3, which leaves NH2 on the centre and gives H–OMe", "note": "The saddle lies below the separate reactants, which first bind to each other. In enthalpy the saddle lies below the separate products, so parting those takes more than this barrier.", "ωB97M-V": -0.1, "PBE0-D3(BJ)": -7.7, "r²SCAN-D4": -13.4, "ωB97M(2)": 3.2, "CCSD(T)": 3.1}, {"member": "H2O, which leaves OH on the centre and gives H–OMe", "note": "The saddle lies below the separate reactants, which first bind to each other. In enthalpy the saddle lies below the separate products, so parting those takes more than this barrier.", "ωB97M-V": -16.4, "PBE0-D3(BJ)": -19.9, "r²SCAN-D4": -31.2, "ωB97M(2)": -13.5, "CCSD(T)": -11.8}, {"member": "H2S, which leaves SH on the centre and gives H–OMe", "note": "The saddle lies below the separate reactants, which first bind to each other.", "ωB97M-V": -1.6, "PBE0-D3(BJ)": -16.7, "r²SCAN-D4": -23.6, "ωB97M(2)": -0.8, "CCSD(T)": 1.2}], "agreement": {"margin": 4.0, "all methods": {"on_each_member's_sign": {"agree": 2, "disagree": 0, "too_close_to_tell": 2}, "on_each_pair's_order": {"agree": 4, "disagree": 0, "too_close_to_tell": 2}}, "PBE0-D3(BJ) against ωB97M-V": {"on_each_member's_sign": {"agree": 2, "disagree": 0, "too_close_to_tell": 2}, "on_each_pair's_order": {"agree": 4, "disagree": 0, "too_close_to_tell": 2}, "mean_difference": -6.75, "mean_absolute_difference_as_percent_of_the_mean_size": 47.7, "mean_absolute_difference_in_changes_between_members_as_percent_of_their_mean_size": 36.2}, "r²SCAN-D4 against ωB97M-V": {"on_each_member's_sign": {"agree": 2, "disagree": 0, "too_close_to_tell": 2}, "on_each_pair's_order": {"agree": 5, "disagree": 0, "too_close_to_tell": 1}, "mean_difference": -15.9, "mean_absolute_difference_as_percent_of_the_mean_size": 112.5, "mean_absolute_difference_in_changes_between_members_as_percent_of_their_mean_size": 21.0}, "ωB97M(2) against ωB97M-V": {"on_each_member's_sign": {"agree": 2, "disagree": 0, "too_close_to_tell": 2}, "on_each_pair's_order": {"agree": 5, "disagree": 0, "too_close_to_tell": 1}, "mean_difference": 2.85, "mean_absolute_difference_as_percent_of_the_mean_size": 20.1, "mean_absolute_difference_in_changes_between_members_as_percent_of_their_mean_size": 8.6}, "CCSD(T) against ωB97M-V": {"on_each_member's_sign": {"agree": 2, "disagree": 0, "too_close_to_tell": 2}, "on_each_pair's_order": {"agree": 5, "disagree": 0, "too_close_to_tell": 1}, "mean_difference": 4.65, "mean_absolute_difference_as_percent_of_the_mean_size": 32.9, "mean_absolute_difference_in_changes_between_members_as_percent_of_their_mean_size": 13.1}}}]}